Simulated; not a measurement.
{"molecule": "BMe2(SMe)", "what": "How (methanethiolato)dimethylborane ionises, takes up an electron and breaks into ions, in the gas", "formula": "C3H9BS", "ligands": {"Me": "methyl", "SMe": "methanethiolato"}, "about": "Each species is calculated as one molecule in vacuum, in its lowest form found. Molecules are chosen to fill series, and some have never been made.", "series": ["The ions of MMe2(SMe), in the gas", "The ions of B(SMe)X2, in the gas", "The ions of BMe2X, in the gas", "The ions of BMe₃₋ₙ(SMe)ₙ, in the gas", "Ions by the loss of Me from MMe2(SMe), in the gas", "Ions by the loss of X from B(SMe)X2, in the gas", "Ions by the loss of Me from BMe2X, in the gas", "Ions by the loss of SMe from MMe2(SMe), in the gas", "Ions by the loss of SMe from B(SMe)X2, in the gas", "Ions by the loss of X from BMe2X, in the gas"], "method": {"program": "PySCF 2.15.1, with density fitting. Our own code converges most of its orbitals, by direct minimisation, moves the atoms, and does some of its sums in a faster order.", "structures": "Relaxed in ωB97X-D3(BJ) and def2-TZVP (def2-SVP on C and H past 12 atoms), with core potentials beyond Kr, and with diffuse s and p functions for an anion. Differences of its forces gave the harmonic vibrations. Hirshfeld's charges and spins rest on spherical, spin-restricted Hartree–Fock atoms in their ground configurations, with fractional fillings.", "search": "A neutral's shapes, conformers and spins were searched with the learned potential OrbMol-v2, and then with DFT. Each ion was relaxed in its likely spins, first in def2-SVP, from the neutral's structure, from forms that the potential proposed and, with up to 8 atoms, from stretched and bent ones. SMe⁺ also started with a hydrogen moved on to the radical's N, O or S. An ion is given in the lowest form that any start reached, even if its bonds changed. Other isomers weren't searched for, and may lie lower.", "energies": "Differences of single points on those structures, with all electrons and scalar relativity (X2C), in x2c-TZVPPall with diffuse s, p and d functions (on H, x2c-TZVPall with a diffuse s). Each electronic state is the lowest found in ωB97X-D3(BJ), and the other methods start from it. Open shells are unrestricted, and so is a singlet where that was found to lower it. The main method is ωB97M-V, whose VV10 term is added after convergence, and B2GP-PLYP is a double hybrid. Each species has the spin that is lowest in ωB97M-V, unless all three other functionals put another lower. PBE0, and r²SCAN more so, tend to spread a hole or an extra electron too widely, which makes such ions too stable. An anion counts only if it holds its electron, in ωB97M-V and at its own structure, since the energy of one that doesn't depends on the basis.", "CCSD(T)": "On BHandHLYP's determinant of the same state, in x2c-QZVPPall with diffuse s to f functions (on H, x2c-TZVPPall with diffuse s and p). The empty orbitals are cut to the natural ones with fillings over about 10⁻⁴, and MP2 adds the rest. The valence is correlated, with the outer core of groups 1 to 12 and the filled d shell of groups 13 and 14. It isn't extrapolated to a complete basis.", "shared_terms": "Every method's value includes the same spin–orbit shift, from two-component X2C with Boettger's screening, in a split-valence basis, with 30% exact and 70% non-collinear Slater exchange, whose spin part is scaled where a transition metal's spin would otherwise change. In tests that scaling itself lowered a state by up to 0.14 eV (2% of an ionisation energy), and which states had it isn't recorded. The shift can also miss much of a degenerate level's lowering, which matters most in small radicals of heavy metals. Adiabatic values and thresholds are for 0 K, with the same unscaled zero-point energies. Vertical ones have none. An affinity is positive where the anion lies below the neutral.", "neutrals_whose_search_was_refined_in_PBE0-D3(BJ)_in_dft": ["BMe2(SMe)", "CH3", "BMe2", "SMe"]}, "checks_against_measurements": ["On 58 measured vertical ionisation energies of main-group molecules (all closed-shell, and mostly halides, hydrides and organics), ωB97M-V is off by a mean of 0.14 eV (1.3%), which passes the limit of 3% that was set beforehand, as do its trends. It had no case like this one, so this counts as unchecked.", "On 34 measured adiabatic ionisation energies of main-group molecules (mostly small hydrides, halides and alkyls, and none of Ga, In, Sn or Zn), ωB97M-V is off by a mean of 0.16 eV (1.6%), which passes the limit of 3% that was set beforehand, as do its trends. It had no case like this one, so this counts as unchecked.", "On 16 measured thresholds of dissociative ionisation (of halomethanes, three hydrides and three carbonyls), ωB97M-V is off by a mean of 0.25 eV (2.1%), which passes the limit of 3% that was set beforehand, as do its trends. It had no case like this one, so this counts as unchecked.", "Vertical affinities and the other thresholds have no check of their own."], "check_of_the_search": "120 of these molecules, of up to 25 atoms, were drawn at random and calculated again from other starts, with twice the search. Of 63 main-group ones, 59 kept their ionisation energies and adiabatic affinity within 0.05 eV (about 0.5% of an ionisation energy), and in 1 a value changed by over 0.2 eV or only one search found the ion. Of 57 with a transition metal, 54 kept their ionisation energies and adiabatic affinity within 0.05 eV (about 0.5% of an ionisation energy), and in none a value changed by over 0.2 eV or only one search found the ion.", "check_in_a_second_code": "Psi4 1.11 repeated ωB97M-V's single points for 56 small molecules drawn at random, from its own first guess and with no search for the electronic state. Of 99 adiabatic ionisation energies and affinities, 88 agree within 0.02 eV (about 0.2% of an ionisation energy, or 1% of an affinity), and 9 differ by over 0.1 eV. In 8 of those Psi4's total energies are the higher, as they would be if it stopped in a higher state. The median difference is 0.3 meV. ", "ionisation": {"vertical_ionisation_energy": {"eV": {"ωB97M-V": 9.39, "PBE0-D3(BJ)": 9.29, "r²SCAN-D4": 9.25, "B2GP-PLYP-D3(BJ)": 9.38, "CCSD(T)": 9.5}, "agreement": "They agree on its sign, and span 0.25 eV (3% of ωB97M-V's).", "of_which_eV": {"spin–orbit": 0.0}}, "adiabatic_ionisation_energy": {"eV": {"ωB97M-V": 8.95, "PBE0-D3(BJ)": 8.82, "r²SCAN-D4": 8.76, "B2GP-PLYP-D3(BJ)": 8.92, "CCSD(T)": 9.06}, "agreement": "They agree on its sign, and span 0.30 eV (3% of ωB97M-V's).", "of_which_eV": {"zero-point": -0.07, "spin–orbit": 0.0}}, "the_ion's_relaxation_from_the_neutral's_structure_in_ωB97M-V_eV": -0.38, "the_orbital_that_is_emptied_in_ωB97M-V": {"percent_on": {"S 3p": 78, "B 2p": 10, "H 1s": 8}, "rms_radius_Å": 1.5, "without_that_electron_it_is_a": "doublet"}}, "attachment": {"notes": ["At the neutral's structure, BMe2(SMe)⁻ isn't bound in these calculations, so no vertical affinity is given.", "No form of BMe2(SMe)⁻ was found that holds its electron and lies less than 1 eV above BMe2(SMe), in ωB97X-D3(BJ) and without zero-point energy."]}, "breaking": {"a_threshold_is": "The least energy that an electron has to bring, for two parts at rest in their lowest forms. An ion can appear later than that, since no barrier or rate of breaking is calculated, and attachment happens only at the molecule's resonances, which aren't calculated either. A negative threshold means that the step gives out energy. To break a bond into neutrals or an ion pair, an electron usually has to excite the molecule first, which can take several eV more than the energy given. Only the breaks that are listed were calculated, and another, such as one within a ligand or the loss of H2 or HX, may need less.", "breaks": [{"parts": [{"species": "BMe(SMe)", "name": "(methanethiolato)(methyl)boron", "spins": {"BMe(SMe)": "doublet", "BMe(SMe)⁺": "singlet", "BMe(SMe)⁻": "singlet"}, "in_ωB97M-V_eV": {"adiabatic ionisation energy": 6.23, "adiabatic electron affinity": 0.52}}, {"species": "CH3", "name": "methyl radical", "spins": {"CH3": "doublet", "CH3⁺": "singlet", "CH3⁻": "singlet"}, "in_ωB97M-V_eV": {"adiabatic ionisation energy": 9.74, "adiabatic electron affinity": 0.05}}], "thresholds": [{"bond dissociation energy at 0 K": "BMe2(SMe) → BMe(SMe) + CH3", "eV": {"ωB97M-V": 4.4, "PBE0-D3(BJ)": 4.19, "r²SCAN-D4": 3.96, "B2GP-PLYP-D3(BJ)": 4.22, "CCSD(T)": 4.3}, "agreement": "They agree on its sign, and span 0.44 eV (10% of ωB97M-V's).", "of_which_eV": {"zero-point": -0.25, "spin–orbit": 0.0}}, {"dissociative ionisation": "e⁻ + BMe2(SMe) → BMe(SMe)⁺ + CH3 + 2 e⁻", "eV": {"ωB97M-V": 10.62, "PBE0-D3(BJ)": 10.64, "r²SCAN-D4": 10.45, "B2GP-PLYP-D3(BJ)": 10.55, "CCSD(T)": 10.69}, "agreement": "They agree on its sign, and span 0.24 eV (2% of ωB97M-V's).", "of_which_eV": {"zero-point": -0.25, "spin–orbit": 0.0}, "dissociation_energy_of_BMe2(SMe)⁺_into_these_in_ωB97M-V_eV": 1.67}, {"dissociative ionisation": "e⁻ + BMe2(SMe) → BMe(SMe) + CH3⁺ + 2 e⁻", "eV": {"ωB97M-V": 14.13, "PBE0-D3(BJ)": 14.19, "r²SCAN-D4": 14.11, "B2GP-PLYP-D3(BJ)": 14.0, "CCSD(T)": 14.11}, "agreement": "They agree on its sign, and span 0.19 eV (1% of ωB97M-V's).", "of_which_eV": {"zero-point": -0.21, "spin–orbit": 0.0}, "dissociation_energy_of_BMe2(SMe)⁺_into_these_in_ωB97M-V_eV": 5.18}, {"dissociative attachment": "e⁻ + BMe2(SMe) → BMe(SMe)⁻ + CH3", "eV": {"ωB97M-V": 3.88, "PBE0-D3(BJ)": 3.87, "r²SCAN-D4": 3.69, "B2GP-PLYP-D3(BJ)": 3.84, "CCSD(T)": 3.75}, "agreement": "They agree on its sign, and span 0.19 eV (5% of ωB97M-V's).", "of_which_eV": {"zero-point": -0.3, "spin–orbit": 0.0}}, {"dissociative attachment": "e⁻ + BMe2(SMe) → BMe(SMe) + CH3⁻", "eV": {"ωB97M-V": 4.34, "PBE0-D3(BJ)": 4.27, "r²SCAN-D4": 4.09, "B2GP-PLYP-D3(BJ)": 4.27, "CCSD(T)": 4.25}, "agreement": "They agree on its sign, and span 0.25 eV (6% of ωB97M-V's).", "of_which_eV": {"zero-point": -0.28, "spin–orbit": 0.0}}, {"ion pair": "e⁻ + BMe2(SMe) → BMe(SMe)⁺ + CH3⁻ + e⁻", "eV": {"ωB97M-V": 10.57, "PBE0-D3(BJ)": 10.71, "r²SCAN-D4": 10.58, "B2GP-PLYP-D3(BJ)": 10.6, "CCSD(T)": 10.64}, "agreement": "They agree on its sign, and span 0.14 eV (1% of ωB97M-V's).", "of_which_eV": {"zero-point": -0.28, "spin–orbit": 0.0}}]}, {"parts": [{"species": "BMe2", "name": "dimethylboron", "spins": {"BMe2": "doublet", "BMe2⁺": "singlet", "BMe2⁻": "singlet"}, "in_ωB97M-V_eV": {"adiabatic ionisation energy": 5.87, "adiabatic electron affinity": 0.06}}, {"species": "SMe", "name": "methanethiyl radical", "spins": {"SMe": "doublet", "SMe⁺": "singlet", "SMe⁻": "singlet"}, "in_ωB97M-V_eV": {"adiabatic ionisation energy, to SMe⁺ (rearranged)": 7.86, "adiabatic electron affinity": 1.8}, "notes": ["SMe⁺ has 1 stretched or broken C–H bond (2.25 Å) and 1 new S–H contact at a bonding distance (1.35 Å).", "In the search's def2-SVP, the lowest form with the neutral's bonds is a triplet 1.2 eV higher, which may not be a minimum."]}], "thresholds": [{"bond dissociation energy at 0 K": "BMe2(SMe) → BMe2 + SMe", "eV": {"ωB97M-V": 4.59, "PBE0-D3(BJ)": 4.46, "r²SCAN-D4": 4.35, "B2GP-PLYP-D3(BJ)": 4.49, "CCSD(T)": 4.58}, "agreement": "They agree on its sign, and span 0.24 eV (5% of ωB97M-V's).", "of_which_eV": {"zero-point": -0.2, "spin–orbit": -0.01}}, {"dissociative ionisation": "e⁻ + BMe2(SMe) → BMe2⁺ + SMe + 2 e⁻", "eV": {"ωB97M-V": 10.46, "PBE0-D3(BJ)": 10.53, "r²SCAN-D4": 10.46, "B2GP-PLYP-D3(BJ)": 10.48, "CCSD(T)": 10.65}, "agreement": "They agree on its sign, and span 0.19 eV (2% of ωB97M-V's).", "of_which_eV": {"zero-point": -0.2, "spin–orbit": -0.01}, "dissociation_energy_of_BMe2(SMe)⁺_into_these_in_ωB97M-V_eV": 1.51}, {"dissociative ionisation": "e⁻ + BMe2(SMe) → BMe2 + SMe⁺ (rearranged) + 2 e⁻", "eV": {"ωB97M-V": 12.45, "PBE0-D3(BJ)": 12.47, "r²SCAN-D4": 12.33, "B2GP-PLYP-D3(BJ)": 12.39, "CCSD(T)": 12.45}, "agreement": "They agree on its sign, and span 0.14 eV (1% of ωB97M-V's).", "of_which_eV": {"zero-point": -0.21, "spin–orbit": 0.0}, "dissociation_energy_of_BMe2(SMe)⁺_into_these_in_ωB97M-V_eV": 3.5}, {"dissociative attachment": "e⁻ + BMe2(SMe) → BMe2⁻ + SMe", "eV": {"ωB97M-V": 4.54, "PBE0-D3(BJ)": 4.57, "r²SCAN-D4": 4.5, "B2GP-PLYP-D3(BJ)": 4.53, "CCSD(T)": 4.42}, "agreement": "They agree on its sign, and span 0.15 eV (3% of ωB97M-V's).", "of_which_eV": {"zero-point": -0.25, "spin–orbit": -0.01}}, {"dissociative attachment": "e⁻ + BMe2(SMe) → BMe2 + SMe⁻", "eV": {"ωB97M-V": 2.8, "PBE0-D3(BJ)": 2.77, "r²SCAN-D4": 2.65, "B2GP-PLYP-D3(BJ)": 2.76, "CCSD(T)": 2.77}, "agreement": "They agree on its sign, and span 0.15 eV (5% of ωB97M-V's).", "of_which_eV": {"zero-point": -0.19, "spin–orbit": 0.0}}, {"ion pair": "e⁻ + BMe2(SMe) → BMe2⁺ + SMe⁻ + e⁻", "eV": {"ωB97M-V": 8.66, "PBE0-D3(BJ)": 8.84, "r²SCAN-D4": 8.76, "B2GP-PLYP-D3(BJ)": 8.76, "CCSD(T)": 8.84}, "agreement": "They agree on its sign, and span 0.18 eV (2% of ωB97M-V's).", "of_which_eV": {"zero-point": -0.19, "spin–orbit": 0.0}}]}], "notes": ["In ωB97M-V the lowest dissociative ionisation here is e⁻ + BMe2(SMe) → BMe2⁺ + SMe + 2 e⁻, at 10.46 eV. Another is lower in r²SCAN-D4.", "In ωB97M-V the lowest dissociative attachment here is e⁻ + BMe2(SMe) → BMe2 + SMe⁻, at 2.80 eV. It's the lowest in the other methods too."]}, "structures": [{"species": "BMe2(SMe)", "spin": "singlet", "in_ωB97X-D3(BJ)": {"parts": [{"part": "B", "count": 1, "Hirshfeld_charge_e": 0.13}, {"part": "Me", "count": 2, "distances_Å": {"B–C": 1.574}, "Hirshfeld_charge_e": -0.06}, {"part": "SMe", "count": 1, "distances_Å": {"B–S": 1.788}, "Hirshfeld_charge_e": -0.01}], "angles_degrees": {"C–B–C": [122], "C–B–S": [116, 122]}, "zero_point_energy_eV": 3.199, "atoms_Å": "B 0.000 0.000 0.000; C 1.081 -0.659 -0.937; H 2.090 -0.381 -0.586; H 0.999 -0.392 -2.001; H 1.027 -1.758 -0.849; C -0.050 -0.281 1.550; H 0.764 -0.939 1.891; H 0.000 0.654 2.133; H -1.007 -0.757 1.828; C -2.264 1.662 0.527; S -1.177 1.086 -0.795; H -2.775 0.820 1.013; H -3.018 2.321 0.075; H -1.702 2.233 1.279"}}, {"species": "BMe2(SMe)⁺", "spin": "doublet", "⟨S²⟩_in_ωB97M-V": 0.75, "starts_relaxed": {"by the learned potential": 22, "by DFT": 2}, "in_ωB97X-D3(BJ)": {"parts": [{"part": "B", "count": 1, "Hirshfeld_charge_e": 0.23, "Hirshfeld_spin": 0.03}, {"part": "Me", "count": 2, "distances_Å": {"B–C": 1.545}, "Hirshfeld_charge_e": 0.07, "Hirshfeld_spin": 0.03}, {"part": "SMe", "count": 1, "distances_Å": {"B–S": 1.913}, "Hirshfeld_charge_e": 0.63, "Hirshfeld_spin": 0.91}], "angles_degrees": {"C–B–C": [130], "C–B–S": [115]}, "zero_point_energy_eV": 3.129, "atoms_Å": "B 0.000 0.000 0.000; C 1.126 0.099 -1.054; H 2.112 0.241 -0.588; H 0.976 0.837 -1.857; H 1.148 -0.894 -1.549; C 0.080 -0.360 1.504; H 0.909 -1.061 1.689; H 0.360 0.576 2.029; H -0.839 -0.741 1.972; C -1.901 2.058 -0.078; S -1.757 0.376 -0.656; H -1.959 2.029 1.024; H -2.819 2.491 -0.496; H -1.014 2.637 -0.379"}}], "run_times": ["ωB97X-D3(BJ) relaxations of a neutral species, with its vibrations, and its single points in four functionals and with spin–orbit coupling, and its ions at that structure, its Hartree–Fock orbitals and its dipole in small fields, in PySCF, 5 runs (4 to 14 atoms): 35 to 447 s each on 4 vCPUs (AMD EPYC).", "CCSD(T) in a quadruple-zeta basis, in PySCF, 6 runs (10 to 14 atoms): 53 to 432 s each on 8 vCPUs (AMD EPYC, Intel Xeon).", "search over the ions' shapes, conformers and spins, with the learned potential OrbMol-v2, 5 runs (4 to 14 atoms): 24 to 50 s each on 4 vCPUs (AMD EPYC).", "ωB97X-D3(BJ) relaxations of a cation, with its vibrations, and its single points in four functionals and with spin–orbit coupling, in PySCF, 5 runs (4 to 14 atoms): 17 to 462 s each on 4 vCPUs (AMD EPYC).", "ωB97X-D3(BJ) relaxations of an anion, in PySCF (14 atoms): 205 s on 4 vCPUs (Intel Xeon).", "search over shapes, conformers and spins, with the learned potential OrbMol-v2 (10 atoms): 26 s on 4 vCPUs (AMD EPYC).", "ωB97X-D3(BJ) relaxations of an anion, with its vibrations, and its single points in four functionals and with spin–orbit coupling, in PySCF, 4 runs (4 to 10 atoms): 29 to 538 s each on 4 vCPUs (AMD EPYC).", "CCSD(T) in a quadruple-zeta basis, in PySCF, 9 runs (4 to 9 atoms): 9 to 128 s each on 4 vCPUs (AMD EPYC, Intel Xeon)."]}